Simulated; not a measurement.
{"material": "amorphous SiO₂/largely crystalline HfO₂ with an oxide layer of 50% Ag and 50% Dy", "family": "dipole layers between amorphous silica and largely crystalline hafnia", "design": {"dopant": "Ag", "codopant": "Dy", "share": 50}, "added_cations_1e14_per_cm2": {"Ag": 3.63, "Dy": 3.63}, "method": "Learned potentials made this structure. NEP89 quenched the two films, and PET-MAD relaxed them, and then, with every mass set to 25 u, melted the middle of the stack at 5000 K, held it at 3200 K for 4.5 ps, cooled it to 1400 K in 9 ps and then to 100 K, and relaxed it. r²SCAN in our DFT code at 500 eV (PAW, Γ point, dipole correction) then relaxed it for up to 12 steps, towards 0.12 eV/Å. Atoms tagged 0 stayed where the potentials put them, and those tagged 2 moved as one body. The undoped stacks' and crystalline oxides' values were calculated beforehand in our DFT code, with the same PAW files. A threshold shift is the vacuum step of a blank, which is the same stack with a layer of HfO₂, less this stack's. The learned potential is poor for open 4f shells, so it melted Y in place of Dy, and only the DFT relaxation tells the two apart. There Dy is trivalent, with its 4f electrons held in the core, so their levels are left out of the gap.", "check_against_measurements": "This method missed its check: for six elements, differences between mean shifts were 0.32 V off, where 0.25 was allowed and predicting no change gives 0.44. That supports a large change's direction, and not its size. The other quantities are unchecked. No measured shift was compared for Ag. Measured with Dy alone, in other stacks: about −0.25 V from a 1 nm cap, of which an unknown share reached the interface (Van Elshocht et al., Journal of Vacuum Science and Technology B 27, 209, 2009).", "limits": "There is no silicon channel, gate metal or fixed charge, and the layer was put at the interface by hand. The potentials have no explicit long-range electrostatics. PET-MAD's energies favour large dipoles more than r²SCAN's do, so it probably exaggerates differences between layers. The slab's free faces can set its gap. The melt's height is fixed by an assumed volume for each oxide, which the added thickness mostly repeats.", "note": "This is one small glass. Its step scatters from glass to glass by 0.6 to 1.2 V, depending on the layer, so only the mean of many is a prediction. A state's shares are as our DFT code divides it among the atoms, and another division would give other shares.", "caution": "Some of these results are doubtful; see the notes after them.", "zero_of_the_shifts": "The blank only adds HfO₂ to HfO₂, which should shift nothing, yet its vacuum step lies 0.26 ± 0.05 V from that of the stack with no layer, for an unknown cause. So the zero of these shifts is unsure by about that much, and those from the blank were mostly more negative than the measured ones.", "threshold_shift_of_all_cells_V": {"mean": -0.834, "standard_error": 0.084, "cells": 120, "mean_from_the_stack_with_no_layer": -0.566}, "r2SCAN": {"vacuum_step_hafnia_less_silica_eV": -1.334, "slab_gap_eV": 2.481, "highest_filled_state_shares": {"O": 0.4, "Si": 0.0, "Hf": 0.02, "Ag": 0.57, "Dy": 0.01}, "lowest_empty_state_shares": {"O": 0.41, "Si": 0.0, "Hf": 0.12, "Ag": 0.46, "Dy": 0.01}, "threshold_shift_V": -0.594, "largest_force_left_eV_per_angstrom": 0.08, "dopants": {"Ag": {"effective_coordination_number": 3.51, "oxygen_bond_angstrom": 2.38, "share_of_its_oxygens_on_Si": 0.27, "share_of_its_oxygens_on_Hf": 0.8}, "Dy": {"effective_coordination_number": 5.23, "oxygen_bond_angstrom": 2.253, "share_of_its_oxygens_on_Si": 0.41, "share_of_its_oxygens_on_Hf": 0.68}}, "Si_O_Si_bridges": 44, "oxygens_on_one_Si": 8, "O_O_bonds": 0}, "structure_from_the_learned_potentials": {"cell_angstrom": [10.5, 10.5, 29.0], "elements": "O O O O Si O O Si Si Si O O Si O O O O Si Si O O O O O Si Si O Si O O O O O Si Si Si O Si Si Si Si O O O O O O Si O O O O O O O O O O Si Si Si O O Si O O Si O O O Si O O O O O Hf O O Hf O O O O Hf O O O O O O O Hf O Hf O Hf O O Hf O O Hf Hf Hf Hf O Hf Hf O O Hf O O Hf O O O O O O Hf Hf O Hf O O O O O Hf Hf Hf O O Hf O Hf O O Hf O O O O Ag O O Ag Ag O Dy O Dy Dy Dy O O O Ag", "tags": "1011010000011000100100010110010101111111100011011001010111101110100100012111122221221221111122111222111211122112121221212111211212122222122112221111111111111111", "positions_angstrom": [[3.81, 6.006, 12.737], [8.428, 9.501, 7.499], [1.243, 2.616, 9.695], [0.34, 6.189, 13.055], [6.46, 1.243, 6.022], [8.721, 8.37, 12.031], [7.334, 5.438, 5.739], [0.918, 10.482, 6.536], [5.293, 10.36, 8.267], [8.407, 6.592, 6.198], [3.147, 2.494, 6.105], [0.163, 5.404, 10.488], [7.334, 8.015, 11.372], [2.041, 4.934, 6.076], [6.105, 4.55, 7.989], [6.341, 0.931, 7.615], [5.145, 10.342, 9.854], [0.314, 2.493, 8.349], [7.405, 8.448, 8.194], [1.791, 10.138, 10.145], [0.814, 1.424, 7.259], [8.409, 8.034, 5.367], [5.873, 8.886, 7.806], [4.759, 5.293, 10.182], [0.693, 5.272, 6.943], [5.148, 10.186, 11.457], [5.515, 1.217, 11.987], [3.574, 0.929, 6.151], [9.287, 2.164, 8.742], [5.238, 2.725, 9.756], [3.861, 0.274, 7.626], [2.123, 1.54, 11.972], [2.281, 0.068, 5.638], [0.541, 9.478, 9.329], [3.772, 6.184, 14.384], [10.387, 5.046, 12.06], [6.927, 6.434, 11.685], [1.055, 6.526, 9.74], [9.074, 1.254, 10.138], [7.302, 5.004, 12.365], [2.171, 10.4, 11.691], [7.872, 6.982, 7.69], [10.147, 10.115, 5.588], [5.003, 0.852, 5.352], [6.121, 8.997, 11.942], [0.368, 7.974, 9.894], [0.218, 3.897, 7.608], [6.243, 2.276, 10.95], [1.08, 9.852, 12.744], [9.927, 5.966, 6.172], [1.153, 6.205, 8.171], [2.495, 6.532, 10.5], [7.592, 0.254, 5.362], [2.626, 7.2, 15.032], [3.555, 4.084, 8.116], [7.466, 1.435, 10.342], [3.885, 4.749, 15.1], [6.513, 3.639, 11.823], [1.697, 2.93, 11.217], [6.264, 4.364, 6.357], [3.509, 5.49, 11.213], [9.7, 10.309, 9.666], [2.933, 3.964, 11.252], [4.898, 4.13, 9.03], [9.72, 1.556, 11.568], [6.743, 2.852, 5.908], [3.355, 4.049, 6.49], [0.668, 3.601, 12.312], [0.94, 9.397, 7.74], [4.732, 4.597, 5.802], [8.635, 9.6, 5.89], [7.426, 8.344, 9.793], [4.556, 9.526, 21.832], [10.326, 5.827, 17.195], [1.259, 2.06, 15.367], [5.903, 0.286, 19.054], [10.094, 5.871, 19.144], [7.325, 0.78, 23.592], [2.027, 9.524, 21.626], [0.785, 2.526, 23.214], [7.325, 7.782, 23.604], [7.337, 7.597, 17.111], [7.325, 4.275, 23.598], [4.882, 4.28, 23.64], [8.434, 9.187, 15.978], [4.881, 7.774, 23.643], [4.56, 2.528, 21.827], [8.411, 7.537, 14.76], [2.648, 5.724, 17.526], [6.576, 5.207, 17.074], [1.042, 7.295, 19.018], [3.017, 8.586, 17.482], [6.03, 2.527, 23.221], [9.803, 9.526, 21.835], [6.964, 6.336, 15.457], [3.396, 4.119, 20.016], [8.806, 2.472, 19.201], [4.883, 0.779, 23.643], [7.276, 6.035, 21.643], [6.028, 9.526, 23.224], [5.104, 2.382, 16.087], [6.454, 9.995, 15.757], [2.035, 2.662, 19.468], [0.78, 6.027, 23.217], [6.256, 0.945, 17.147], [4.086, 9.61, 19.041], [2.914, 2.744, 17.695], [3.442, 7.777, 22.112], [6.024, 6.028, 23.224], [0.992, 4.566, 19.524], [0.199, 2.025, 18.691], [8.689, 7.778, 22.125], [6.985, 5.001, 13.951], [7.275, 9.528, 21.639], [6.69, 6.547, 18.75], [4.559, 6.029, 21.824], [10.137, 4.28, 23.645], [8.678, 4.431, 19.79], [2.078, 7.78, 23.59], [8.602, 0.692, 20.076], [9.805, 6.03, 21.831], [2.825, 6.037, 19.503], [7.504, 9.528, 19.478], [3.068, 0.724, 19.867], [3.445, 4.278, 22.109], [5.858, 8.332, 19.186], [7.57, 2.375, 17.744], [2.032, 2.529, 21.626], [8.473, 7.591, 19.745], [2.078, 4.274, 23.583], [3.177, 1.598, 15.964], [3.447, 0.777, 22.109], [8.693, 4.279, 22.124], [10.138, 0.778, 23.643], [9.808, 2.53, 21.831], [0.783, 9.524, 23.216], [3.407, 7.919, 20.048], [8.695, 0.778, 22.121], [2.078, 0.775, 23.58], [8.178, 10.216, 17.71], [1.478, 7.314, 16.91], [2.029, 6.033, 21.63], [10.136, 7.775, 23.648], [7.28, 2.533, 21.637], [9.372, 10.272, 14.566], [0.598, 3.94, 16.314], [5.157, 7.047, 14.854], [4.867, 5.868, 18.902], [5.363, 3.013, 13.95], [0.901, 9.511, 19.654], [3.284, 0.134, 14.706], [10.181, 8.212, 13.454], [3.658, 9.84, 11.97], [0.122, 1.249, 13.523], [4.449, 4.404, 17.229], [4.265, 9.058, 15.618], [8.838, 4.637, 12.142], [4.21, 0.232, 17.214], [0.015, 8.678, 16.455], [0.354, 0.323, 17.166]]}, "structure_after_r2SCAN": {"cell_angstrom": [10.5, 10.5, 29.0], "elements": "O O O O Si O O Si Si Si O O Si O O O O Si Si O O O O O Si Si O Si O O O O O Si Si Si O Si Si Si Si O O O O O O Si O O O O O O O O O O Si Si Si O O Si O O Si O O O Si O O O O O Hf O O Hf O O O O Hf O O O O O O O Hf O Hf O Hf O O Hf O O Hf Hf Hf Hf O Hf Hf O O Hf O O Hf O O O O O O Hf Hf O Hf O O O O O Hf Hf Hf O O Hf O Hf O O Hf O O O O Ag O O Ag Ag O Dy O Dy Dy Dy O O O Ag", "tags": "1011010000011000100100010110010101111111100011011001010111101110100100012111122221221221111122111222111211122112121221212111211212122222122112221111111111111111", "positions_angstrom": [[3.811, 6.081, 12.607], [8.428, 9.501, 7.499], [1.274, 2.623, 9.661], [0.376, 6.169, 13.042], [6.46, 1.243, 6.022], [8.772, 8.352, 11.981], [7.334, 5.438, 5.739], [0.918, 10.482, 6.536], [5.293, 10.36, 8.267], [8.407, 6.592, 6.198], [3.147, 2.494, 6.105], [0.087, 5.41, 10.477], [7.375, 8.008, 11.353], [2.041, 4.934, 6.076], [6.105, 4.55, 7.989], [6.341, 0.931, 7.615], [5.118, 10.317, 9.849], [0.314, 2.493, 8.349], [7.405, 8.448, 8.194], [1.847, 10.099, 10.112], [0.814, 1.424, 7.259], [8.409, 8.034, 5.367], [5.873, 8.886, 7.806], [4.768, 5.314, 10.145], [0.693, 5.272, 6.943], [5.166, 10.162, 11.445], [5.517, 1.207, 11.95], [3.574, 0.929, 6.151], [9.287, 2.164, 8.742], [5.212, 2.705, 9.727], [3.861, 0.274, 7.626], [2.139, 1.521, 11.903], [2.281, 0.068, 5.638], [0.562, 9.472, 9.327], [3.617, 6.256, 14.223], [10.385, 5.032, 12.057], [6.976, 6.416, 11.601], [0.996, 6.52, 9.728], [9.048, 1.236, 10.088], [7.296, 4.988, 12.311], [2.189, 10.374, 11.667], [7.872, 6.982, 7.69], [10.147, 10.115, 5.588], [5.003, 0.852, 5.352], [6.154, 8.986, 11.94], [0.341, 7.974, 9.884], [0.218, 3.897, 7.608], [6.251, 2.238, 10.886], [1.019, 9.83, 12.631], [9.927, 5.966, 6.172], [1.153, 6.205, 8.171], [2.449, 6.507, 10.445], [7.592, 0.254, 5.362], [2.454, 7.332, 14.708], [3.555, 4.084, 8.116], [7.433, 1.345, 10.272], [3.622, 4.802, 14.908], [6.59, 3.627, 11.675], [1.725, 2.924, 11.176], [6.264, 4.364, 6.357], [3.494, 5.498, 11.132], [9.73, 10.312, 9.664], [2.974, 3.95, 11.23], [4.898, 4.13, 9.03], [9.682, 1.652, 11.48], [6.743, 2.852, 5.908], [3.355, 4.049, 6.49], [0.698, 3.601, 12.259], [0.94, 9.397, 7.74], [4.732, 4.597, 5.802], [8.635, 9.6, 5.89], [7.432, 8.37, 9.784], [4.306, 9.695, 21.399], [10.086, 5.976, 16.812], [1.041, 2.23, 15.162], [5.712, 0.42, 18.638], [9.839, 6.042, 18.75], [7.075, 0.949, 23.159], [1.777, 9.693, 21.193], [0.535, 2.695, 22.781], [7.075, 7.951, 23.171], [7.146, 7.709, 16.909], [7.074, 4.444, 23.165], [4.632, 4.449, 23.208], [8.132, 9.286, 15.57], [4.631, 7.943, 23.21], [4.31, 2.697, 21.394], [8.193, 7.559, 14.517], [2.427, 5.842, 17.158], [6.403, 5.279, 16.943], [0.799, 7.457, 18.613], [2.807, 8.727, 17.1], [5.78, 2.696, 22.788], [9.553, 9.695, 21.402], [6.801, 6.378, 15.316], [3.159, 4.27, 19.571], [8.563, 2.64, 18.802], [4.633, 0.948, 23.21], [7.026, 6.204, 21.21], [5.778, 9.695, 22.791], [4.93, 2.524, 15.767], [6.198, 10.077, 15.352], [1.756, 2.815, 19.07], [0.53, 6.196, 22.784], [6.059, 1.067, 16.743], [3.891, 9.755, 18.661], [2.714, 2.848, 17.358], [3.192, 7.946, 21.679], [5.774, 6.196, 22.791], [0.73, 4.727, 19.141], [-0.056, 2.193, 18.287], [8.439, 7.947, 21.692], [6.794, 4.99, 13.849], [7.024, 9.697, 21.206], [6.461, 6.644, 18.558], [4.309, 6.198, 21.391], [9.887, 4.449, 23.212], [8.398, 4.621, 19.38], [1.828, 7.949, 23.157], [8.361, 0.852, 19.646], [9.555, 6.199, 21.398], [2.568, 6.209, 19.118], [7.308, 9.656, 19.049], [2.849, 0.878, 19.458], [3.195, 4.447, 21.676], [5.64, 8.475, 18.911], [7.361, 2.5, 17.338], [1.782, 2.698, 21.193], [8.297, 7.763, 19.415], [1.828, 4.443, 23.15], [2.997, 1.778, 15.627], [3.197, 0.946, 21.676], [8.443, 4.448, 21.691], [9.888, 0.947, 23.21], [9.557, 2.699, 21.398], [0.533, 9.693, 22.783], [3.141, 8.095, 19.634], [8.445, 0.947, 21.688], [1.828, 0.944, 23.147], [7.988, 10.354, 17.277], [1.28, 7.443, 16.548], [1.779, 6.202, 21.197], [9.886, 7.944, 23.215], [7.03, 2.702, 21.204], [9.139, 10.428, 14.308], [0.336, 4.116, 15.947], [4.975, 7.084, 14.771], [4.608, 6.064, 18.589], [4.992, 3.257, 13.61], [0.704, 9.711, 19.195], [2.915, 0.277, 14.419], [10.217, 8.189, 13.446], [3.678, 9.797, 11.985], [0.064, 1.257, 13.377], [4.241, 4.491, 17.045], [4.01, 9.194, 15.241], [8.851, 4.626, 12.275], [4.017, 0.359, 16.821], [-0.155, 8.71, 15.888], [0.084, 0.44, 16.707]]}, "notes_on_the_results": {"known_limit": "Where our DFT code holds a lanthanide's 4f shell in the core, it uses pslibrary's PAW files with an added f projector. That projector was set by agreement with VASP, so a repeat in VASP isn't wholly independent. "}, "run_times": ["melt and quench of 2 cells with the learned potential PET-MAD, 64 runs (160 atoms): 2,062 to 4,887 s each on 4 vCPUs (AMD EPYC, Intel Xeon).", "r²SCAN relaxation in our DFT code, 120 runs (160 atoms): 135 to 909 s each on 16 vCPUs (AMD EPYC, Intel Xeon).", "HSE06 single point in our DFT code, 3 runs (160 atoms): 547 to 818 s each on 16 vCPUs (AMD EPYC)."]}